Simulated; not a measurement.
{"formula": "DyPN2", "space_group": "Pmmn", "property": "Bader charges", "method": {"name": "r²SCAN, with Bader's analysis of the density", "program": "our DFT code", "known_error": "In our tests on ten compounds of lanthanides with 4f in the core, our DFT code's charge on the lanthanide was 0.03 to 0.08 e higher than VASP's, and no other element's differed by more."}, "notes": ["A Bader charge is not an oxidation state: in a salt it's usually smaller, and in an alloy it also counts how the atoms share the space.", "Our own script averages the atoms' charges, and gives any maximum of the density on a bond between two like atoms of a non-metal or metalloid to those atoms.", "The remaining notes are on the crystal's structure and ground state.", "Dy is calculated as trivalent, with its 4f electrons held in the core, so their moment and levels are left out. Its PAW file is pslibrary's, regenerated with an added f projector that was set by agreement with VASP."], "values": {"mean_charges_e": {"Dy": 2.09, "P": 1.89, "N": -1.99}, "mean_basin_volumes_Å3": {"Dy": 14.2, "P": 15.2, "N": 16.3}}, "structure": {"origin_choice": 2, "cell": {"a": 3.589, "b": 5.684, "c": 6.064}, "sites": [["Dy", "2a", 0.25, 0.25, 0.1471], ["P", "2a", 0.25, 0.25, 0.6535], ["N", "4e", 0.25, 0.0181, 0.8008]], "relaxed_in": "r²SCAN", "starting_structure": "a calculated one from the Alexandria database"}, "ground_state": {"method": "r²SCAN", "program": "our DFT code", "energy_above_hull_meV_per_atom": 259, "magnetic_order_without_4f_moments": "none"}, "notes_on_the_results": {"notes": ["The remaining notes are on the crystal's structure and ground state.", "At its size, the gap in r²SCAN is typically 20 to 40% too narrow, by our tests, and can be under half the real one."]}, "run_times": {"this_property": ["Our DFT code, r²SCAN single point with Bader charges (8 atoms, 320 k-points): 19 s on 4 vCPUs (Intel Xeon)."]}}